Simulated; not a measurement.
{"formula": "La8Al2Si", "space_group": "C2/m", "property": "Bader charges", "method": {"name": "r²SCAN, with Bader's analysis of the density", "program": "our DFT code", "known_error": "In our tests on over 100 crystals, our DFT code's and VASP's mean charges of an element differed by 0.01 e in the median, and by about 0.3 e at most, in perchlorates, where our DFT code's match a calculation with all the electrons."}, "notes": ["Sites are numbered by element in the order of the structure's list, and are given only where an element's atoms differ by 0.05 e or more.", "A Bader charge is not an oxidation state: in a salt it's usually smaller, and in an alloy it also counts how the atoms share the space.", "Our own script averages the atoms' charges, and gives any maximum of the density on a bond between two like atoms of a non-metal or metalloid to those atoms.", "Electrons between the atoms, as in an electride, count as an atom's unless the density has a maximum there."], "structure": {"cell": {"a": 19.116, "b": 5.371, "c": 6.963, "beta": 107.45}, "sites": [["La", "4i", 0.0887, 0, 0.454], ["La", "4i", 0.1545, 0, 0.9695], ["La", "4i", 0.2831, 0, 0.7161], ["La", "4i", 0.5012, 0, 0.233], ["Al", "4i", 0.3293, 0, 0.2836], ["Si", "2a", 0, 0, 0]], "relaxed_in": "r²SCAN", "starting_structure": "a calculated one from the Alexandria database"}, "values": {"mean_charges_e": {"La": 0.67, "Al": -1.69, "Si": -1.96}, "charges_of_unlike_sites_e": {"La1": 0.47, "La2": 0.73, "La3": 0.71, "La4": 0.75}, "mean_basin_volumes_Å3": {"La": 29.7, "Al": 35.6, "Si": 32.5}}, "ground_state": {"method": "r²SCAN", "program": "our DFT code", "energy_above_hull_meV_per_atom": 47, "magnetic_order": "none"}, "run_times": {"this_property": ["Our DFT code, r²SCAN single point with Bader charges (11 atoms, 280 k-points): 19 s on 16 vCPUs (AMD EPYC)."]}}